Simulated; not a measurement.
{"formula": "Na3RhCl6", "space_group": "P-31c", "property": "electronic permittivity and Born charges", "method": {"name": "HSE06 perturbation theory, with the ions held, on the structure from r²SCAN", "program": "dft", "known_error": "In our tests of HSE06 on 19 crystals without moments, the electronic permittivity was typically 2% from the measured one, and at worst 35% too low."}, "notes": ["The indices and the reflectance, at normal incidence, hold well below the gap and above the vibrations, and the polarisability is by Clausius and Mossotti's relation. A single permittivity is a mean over directions, and the single index and the reflectance follow from the mean electronic permittivity. The principal indices are listed lowest first, and the birefringence is their spread.", "Tensors have x along a and y in the plane of a and b, and a Born tensor is that of the atom at its site's listed position, with a row for each direction of the field. An element's sites are numbered in the structure's order.", "The structure's stability wasn't tested in HSE06.", "The remaining notes are on the crystal's structure and ground state.", "In our tests on compounds of Rh, Ir, Pd, Pt or Au with oxygen or a halogen, the gap in r²SCAN was typically 30 to 50% narrower than HSE06's, which may itself be too wide."], "structure": {"cell": {"a": 6.807, "c": 11.957}, "sites": [["Na", "2a", 0, 0, 0.25], ["Na", "4f", "1/3", "2/3", 0.5414], ["Rh", "2c", "1/3", "2/3", 0.25], ["Cl", "12i", 0.0573, 0.3801, 0.1343]], "relaxed_in": "r²SCAN", "starting_structure": "a calculated one from the Open Quantum Materials Database"}, "values": {"electronic_permittivity": 2.86, "refractive_index": 1.69, "principal_refractive_indices": [1.684, 1.684, 1.709], "birefringence": 0.025, "reflectance_below_the_gap": 0.066, "electronic_polarisability_Å3_per_formula_unit": 22.0, "electronic_permittivity_tensor": [[2.84, 0, 0], [0, 2.84, 0], [0, 0, 2.92]], "born_charges_e": [{"site": "Na1", "mean": 1.09, "tensor": [[1.29, 0, 0], [0, 1.29, 0], [0, 0, 0.69]]}, {"site": "Na2", "mean": 1.18, "tensor": [[1.06, 0.15, 0], [-0.15, 1.06, 0], [0, 0, 1.4]]}, {"site": "Rh", "mean": 1.68}, {"site": "Cl", "mean": -0.85, "tensor": [[-0.69, -0.31, -0.29], [-0.36, -1.0, -0.38], [-0.34, -0.37, -0.86]]}]}, "ground_state": {"method": "r²SCAN", "program": "dft", "energy_above_hull_meV_per_atom": 11, "magnetic_order": "none"}, "run_times": {"this_property": ["HSE06 single point (20 atoms, 12 k-points): 19 s on 16 vCPUs (Intel Xeon).", "HSE06 DFPT permittivity and Born charges with their ground state (20 atoms, 12 k-points, further k-points of its own for the field's response): 70 s on 32 vCPUs (Intel Xeon).", "Together these used 42 vCPU-minutes."]}}